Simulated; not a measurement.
{"material": "amorphous SiO₂/largely crystalline HfO₂ with an oxide layer of 50% Be and 50% Y", "family": "dipole layers between amorphous silica and largely crystalline hafnia", "design": {"dopant": "Be", "codopant": "Y", "share": 50}, "added_cations_1e14_per_cm2": {"Be": 3.63, "Y": 3.63}, "method": "Learned potentials made this structure. NEP89 quenched the two films, and PET-MAD relaxed them, and then, with every mass set to 25 u, melted the middle of the stack at 5000 K, held it at 3200 K for 4.5 ps, cooled it to 1400 K in 9 ps and then to 100 K, and relaxed it. r²SCAN at 500 eV (PAW, Γ point, dipole correction) then relaxed it for up to 12 steps, towards 0.12 eV/Å. Atoms tagged 0 stayed where the potentials put them, and those tagged 2 moved as one body. The undoped stacks' and crystalline oxides' values were calculated beforehand in the DFT code, with the same PAW files. A threshold shift is the vacuum step of a blank, which is the same stack with a layer of HfO₂, less this stack's.", "check_against_measurements": "This method missed its check: for six elements, differences between mean shifts were 0.32 V off, where 0.25 was allowed and predicting no change gives 0.44. That supports a large change's direction, and not its size. The other quantities are unchecked. No measured shift was compared for Be. Measured with Y alone, in other stacks: −0.14 V for 0.1 nm of its oxide, and −0.22 V for 0.7 nm (Zheng et al., IEEE Transactions on Electron Devices, 2022).", "limits": "There is no silicon channel, gate metal or fixed charge, and the layer was put at the interface by hand. The potentials have no explicit long-range electrostatics. PET-MAD's energies favour large dipoles more than r²SCAN's do, so it probably exaggerates differences between layers. The slab's free faces can set its gap. The melt's height is fixed by an assumed volume for each oxide, which the added thickness mostly repeats.", "note": "This is one small glass. Its step scatters from glass to glass by 0.6 to 1.2 V, depending on the layer, so only the mean of many is a prediction. A state's shares are as the DFT code divides it among the atoms, and another division would give other shares.", "zero_of_the_shifts": "The blank only adds HfO₂ to HfO₂, which should shift nothing, yet its vacuum step lies 0.26 ± 0.05 V from that of the stack with no layer, for an unknown cause. So the zero of these shifts is unsure by about that much, and those from the blank were mostly more negative than the measured ones. This layer's mean shift is negative from the blank and positive from the stack with no layer, so the calculation doesn't show which way it moves a threshold.", "threshold_shift_of_all_cells_V": {"mean": -0.148, "standard_error": 0.07, "cells": 128, "mean_from_the_stack_with_no_layer": 0.117}, "r2SCAN": {"vacuum_step_hafnia_less_silica_eV": -0.91, "slab_gap_eV": 4.152, "highest_filled_state_shares": {"O": 0.95, "Si": 0.02, "Hf": 0.02, "Y": 0.01, "Be": 0.0}, "lowest_empty_state_shares": {"O": 0.39, "Si": 0.0, "Hf": 0.61, "Y": 0.0, "Be": 0.0}, "threshold_shift_V": -0.485, "largest_force_left_eV_per_angstrom": 0.108, "dopants": {"Be": {"effective_coordination_number": 3.61, "oxygen_bond_angstrom": 1.636, "share_of_its_oxygens_on_Si": 0.62, "share_of_its_oxygens_on_Hf": 0.46}, "Y": {"effective_coordination_number": 6.07, "oxygen_bond_angstrom": 2.34, "share_of_its_oxygens_on_Si": 0.57, "share_of_its_oxygens_on_Hf": 0.52}}, "Si_O_Si_bridges": 41, "oxygens_on_one_Si": 14, "O_O_bonds": 0}, "structure_from_the_learned_potentials": {"cell_angstrom": [10.5, 10.5, 28.0], "elements": "O O Si O Si O O O O O Si Si O O O O O O O Si O O Si O O O O O Si O O O O Si O Si O Si O O Si O O O Si O O O Si O Si Si Si Si Si O O O O O O O O O Si Si Si Si O Si O Si O O O Hf O O O O O O O Hf Hf O O O O O Hf Hf O O O O O O Hf Hf O O Hf O Hf O O Hf Hf O Hf Hf O O Hf O Hf O O Hf O O O O O O Hf O Hf O O Hf O O O Hf O Hf Hf O O Hf Hf O O O Y O O O O Be O O Y Be O Be O Y Y Be", "tags": "111011001000011111000100110010101011101010011011010000000011000001111111212212121112222111212211112111111221122112221222212122221122111211222112111111111111111111", "positions_angstrom": [[2.049, 2.795, 17.071], [9.916, 4.452, 8.92], [1.308, 0.718, 9.156], [2.556, 7.418, 8.552], [2.872, 4.793, 12.818], [8.534, 1.934, 10.784], [2.048, 0.667, 7.725], [3.734, 3.728, 5.791], [1.322, 9.659, 9.628], [0.396, 8.59, 7.507], [4.088, 7.032, 8.202], [5.14, 9.681, 6.672], [4.251, 5.845, 7.114], [10.344, 1.396, 8.938], [4.446, 1.78, 11.688], [0.884, 2.833, 14.608], [0.536, 7.286, 10.028], [1.747, 5.922, 12.244], [7.866, 5.01, 7.402], [4.957, 4.532, 6.476], [5.914, 10.472, 7.874], [8.23, 10.473, 9.115], [1.022, 4.642, 8.365], [4.654, 8.32, 7.412], [8.385, 3.266, 13.031], [6.424, 8.821, 9.996], [7.579, 8.41, 7.703], [7.849, 2.363, 8.142], [0.976, 1.409, 13.794], [9.134, 9.117, 5.63], [2.366, 1.098, 12.928], [1.551, 3.405, 7.453], [7.965, 6.638, 9.799], [1.189, 8.236, 8.855], [7.884, 8.817, 14.864], [0.88, 5.919, 10.879], [6.049, 9.612, 13.092], [7.139, 3.821, 8.222], [5.148, 7.479, 14.149], [9.204, 5.132, 5.259], [4.197, 8.179, 15.215], [6.347, 9.361, 5.597], [3.873, 10.435, 5.999], [1.752, 5.041, 9.734], [7.302, 10.081, 14.064], [7.524, 7.031, 5.516], [6.363, 6.981, 11.846], [2.145, 1.578, 10.223], [2.306, 0.413, 6.141], [8.196, 0.5, 13.057], [7.704, 5.474, 5.854], [7.001, 9.549, 8.697], [0.225, 5.644, 5.647], [2.143, 3.384, 5.911], [7.676, 8.526, 6.078], [5.615, 3.677, 7.693], [6.231, 4.824, 5.447], [2.024, 1.841, 5.408], [5.147, 6.661, 9.418], [7.443, 4.269, 9.828], [0.423, 7.21, 5.191], [0.58, 5.734, 7.241], [1.295, 9.807, 5.476], [1.266, 4.502, 5.082], [0.193, 8.676, 5.916], [6.479, 7.226, 10.249], [8.838, 5.235, 9.891], [8.751, 1.483, 9.248], [9.833, 5.387, 11.203], [8.825, 1.84, 12.394], [2.347, 3.468, 12.032], [2.876, 1.997, 11.608], [9.098, 6.8, 21.083], [0.976, 0.328, 14.992], [7.348, 9.553, 22.856], [5.601, 8.264, 22.477], [3.81, 0.272, 19.252], [2.102, 4.28, 20.893], [1.793, 7.754, 17.949], [3.852, 1.87, 22.915], [5.387, 2.887, 17.035], [7.29, 0.181, 19.277], [7.328, 5.314, 19.299], [9.104, 3.022, 22.481], [0.35, 0.436, 21.382], [5.606, 4.272, 20.896], [0.354, 1.87, 22.91], [3.352, 1.704, 15.392], [7.608, 3.071, 15.799], [6.641, 0.673, 15.098], [9.099, 8.265, 22.475], [8.914, 9.522, 18.688], [3.845, 9.554, 22.851], [7.349, 7.113, 22.903], [2.757, 4.57, 14.496], [2.236, 5.345, 17.19], [3.86, 5.456, 19.255], [5.502, 0.374, 17.364], [7.35, 5.681, 21.377], [7.198, 1.507, 16.995], [9.796, 3.128, 16.975], [0.447, 2.73, 19.125], [5.626, 9.422, 18.738], [0.36, 10.434, 19.117], [2.241, 9.441, 18.837], [3.847, 7.115, 22.903], [3.85, 4.31, 22.849], [2.074, 4.036, 18.771], [0.382, 1.541, 17.511], [0.346, 9.556, 22.847], [3.848, 5.684, 21.377], [3.736, 6.75, 17.647], [7.227, 8.32, 18.307], [7.354, 1.868, 22.918], [3.85, 0.436, 21.389], [0.352, 4.311, 22.844], [6.01, 4.166, 15.51], [5.604, 9.523, 20.898], [2.101, 6.803, 21.079], [5.604, 3.019, 22.483], [2.103, 1.551, 21.095], [8.891, 5.547, 17.103], [5.6, 6.797, 21.086], [9.614, 8.154, 17.399], [2.097, 9.526, 20.893], [9.102, 4.276, 20.893], [2.103, 3.022, 22.479], [5.603, 1.547, 21.102], [3.832, 1.591, 17.509], [9.005, 0.534, 17.296], [9.101, 1.551, 21.097], [7.352, 0.434, 21.39], [0.31, 5.411, 19.097], [4.345, 5.164, 12.366], [3.583, 9.651, 14.93], [2.099, 8.267, 22.472], [2.218, 0.18, 17.207], [5.669, 4.172, 18.774], [0.349, 5.686, 21.371], [7.354, 4.309, 22.851], [9.094, 9.526, 20.896], [9.015, 4.156, 18.672], [0.25, 6.526, 17.286], [0.35, 7.115, 22.899], [3.989, 8.232, 19.032], [5.465, 3.246, 13.911], [4.733, 1.021, 13.734], [5.067, 8.172, 16.668], [7.268, 5.458, 14.63], [0.501, 5.861, 15.423], [3.064, 7.059, 15.628], [2.114, 5.716, 15.437], [3.828, 2.965, 18.995], [5.462, 5.5, 17.133], [9.41, 4.191, 15.032], [2.306, 3.026, 15.342], [7.391, 2.889, 18.584], [2.453, 0.142, 15.525], [10.407, 1.527, 12.595], [7.404, 7.292, 16.296], [6.379, 4.635, 12.459], [5.868, 8.05, 12.952]]}, "structure_after_r2SCAN": {"cell_angstrom": [10.5, 10.5, 28.0], "elements": "O O Si O Si O O O O O Si Si O O O O O O O Si O O Si O O O O O Si O O O O Si O Si O Si O O Si O O O Si O O O Si O Si Si Si Si Si O O O O O O O O O Si Si Si Si O Si O Si O O O Hf O O O O O O O Hf Hf O O O O O Hf Hf O O O O O O Hf Hf O O Hf O Hf O O Hf Hf O Hf Hf O O Hf O Hf O O Hf O O O O O O Hf O Hf O O Hf O O O Hf O Hf Hf O O Hf Hf O O O Y O O O O Be O O Y Be O Be O Y Y Be", "tags": "111011001000011111000100110010101011101010011011010000000011000001111111212212121112222111212211112111111221122112221222212122221122111211222112111111111111111111", "positions_angstrom": [[1.739, 2.687, 16.782], [9.913, 4.444, 8.908], [1.254, 0.714, 9.112], [2.556, 7.418, 8.552], [2.831, 4.756, 12.756], [8.32, 1.893, 10.676], [2.048, 0.667, 7.725], [3.734, 3.728, 5.791], [1.297, 9.669, 9.623], [0.396, 8.59, 7.507], [4.088, 7.032, 8.202], [5.14, 9.681, 6.672], [4.251, 5.845, 7.114], [10.3, 1.395, 8.888], [4.39, 1.652, 11.466], [0.676, 2.721, 14.323], [0.521, 7.289, 10.017], [1.73, 5.909, 12.219], [7.866, 5.01, 7.402], [4.957, 4.532, 6.476], [5.914, 10.472, 7.874], [8.273, 10.422, 9.055], [1.022, 4.642, 8.365], [4.654, 8.32, 7.412], [8.261, 3.131, 12.907], [6.431, 8.81, 9.992], [7.579, 8.41, 7.703], [7.849, 2.363, 8.142], [0.822, 1.312, 13.495], [9.134, 9.117, 5.63], [2.25, 1.055, 12.676], [1.551, 3.405, 7.453], [7.984, 6.644, 9.748], [1.189, 8.236, 8.855], [7.724, 8.658, 14.613], [0.857, 5.923, 10.864], [5.926, 9.5, 12.873], [7.139, 3.821, 8.222], [5.148, 7.433, 14.147], [9.204, 5.132, 5.259], [3.961, 8.089, 15.006], [6.347, 9.361, 5.597], [3.873, 10.435, 5.999], [1.746, 5.056, 9.727], [7.17, 9.957, 13.86], [7.524, 7.031, 5.516], [6.356, 6.891, 11.786], [2.07, 1.686, 10.068], [2.306, 0.413, 6.141], [8.117, 0.374, 12.908], [7.704, 5.474, 5.854], [7.001, 9.549, 8.697], [0.225, 5.644, 5.647], [2.143, 3.384, 5.911], [7.676, 8.526, 6.078], [5.615, 3.677, 7.693], [6.231, 4.824, 5.447], [2.024, 1.841, 5.408], [5.155, 6.65, 9.397], [7.43, 4.286, 9.82], [0.423, 7.21, 5.191], [0.58, 5.734, 7.241], [1.295, 9.807, 5.476], [1.266, 4.502, 5.082], [0.193, 8.676, 5.916], [6.494, 7.21, 10.213], [8.842, 5.242, 9.865], [8.718, 1.447, 9.19], [9.819, 5.379, 11.187], [8.701, 1.725, 12.242], [2.39, 3.467, 11.891], [2.844, 1.988, 11.435], [8.754, 6.689, 20.765], [0.763, 0.179, 14.627], [7.004, 9.441, 22.538], [5.257, 8.152, 22.158], [3.473, 0.159, 18.936], [1.758, 4.169, 20.575], [1.494, 7.656, 17.611], [3.508, 1.759, 22.597], [5.036, 2.816, 16.761], [6.945, 0.088, 18.944], [6.989, 5.243, 18.97], [8.76, 2.91, 22.163], [0.006, 0.325, 21.064], [5.262, 4.16, 20.578], [0.01, 1.759, 22.592], [3.1, 1.564, 15.134], [7.268, 3.023, 15.624], [6.483, 0.535, 14.881], [8.755, 8.153, 22.157], [8.583, 9.421, 18.377], [3.501, 9.443, 22.532], [7.005, 7.001, 22.585], [2.62, 4.422, 14.395], [1.93, 5.249, 16.914], [3.541, 5.345, 18.953], [5.178, 0.296, 17.065], [7.006, 5.57, 21.058], [6.89, 1.411, 16.768], [9.49, 3.027, 16.719], [0.155, 2.597, 18.849], [5.281, 9.307, 18.416], [0.035, 10.332, 18.816], [1.906, 9.332, 18.528], [3.503, 7.003, 22.584], [3.506, 4.198, 22.53], [1.746, 3.919, 18.475], [0.071, 1.431, 17.24], [0.002, 9.444, 22.529], [3.504, 5.572, 21.058], [3.409, 6.663, 17.401], [6.907, 8.238, 17.971], [7.01, 1.757, 22.599], [3.506, 0.325, 21.07], [0.008, 4.2, 22.526], [5.659, 4.056, 15.22], [5.26, 9.411, 20.58], [1.757, 6.691, 20.76], [5.26, 2.907, 22.165], [1.759, 1.439, 20.776], [8.578, 5.462, 16.781], [5.256, 6.685, 20.768], [9.336, 8.061, 17.152], [1.753, 9.415, 20.574], [8.758, 4.164, 20.575], [1.759, 2.911, 22.161], [5.259, 1.436, 20.783], [3.516, 1.486, 17.24], [8.702, 0.444, 17.002], [8.757, 1.439, 20.779], [7.008, 0.322, 21.071], [-0.027, 5.309, 18.782], [4.312, 5.203, 12.419], [3.349, 9.527, 14.62], [1.755, 8.155, 22.154], [1.904, 0.06, 16.895], [5.337, 4.09, 18.467], [0.005, 5.574, 21.053], [7.01, 4.197, 22.533], [8.75, 9.414, 20.578], [8.667, 4.084, 18.367], [-0.061, 6.437, 16.979], [0.006, 7.004, 22.58], [3.634, 8.12, 18.811], [5.304, 3.03, 13.634], [4.571, 0.857, 13.513], [4.69, 8.157, 16.517], [6.993, 5.284, 14.326], [0.251, 5.746, 15.137], [2.842, 6.935, 15.321], [1.861, 5.589, 15.242], [3.49, 2.859, 18.725], [5.16, 5.448, 16.825], [9.118, 4.097, 14.813], [2.062, 2.899, 15.107], [7.058, 2.806, 18.341], [2.205, 0.023, 15.226], [10.29, 1.423, 12.265], [7.029, 7.142, 15.979], [6.302, 4.481, 12.262], [5.83, 7.927, 12.873]]}, "run_times": ["melt and quench of 2 cells with the learned potential PET-MAD, 64 runs (162 atoms): 2,547 to 5,842 s each on 4 vCPUs (AMD EPYC, Intel Xeon).", "r²SCAN relaxation, 128 runs (162 atoms): 96 to 943 s each on 16 vCPUs (AMD EPYC, Intel Xeon).", "HSE06 single point, 4 runs (162 atoms): 410 to 901 s each on 16 vCPUs (AMD EPYC, Intel Xeon)."]}